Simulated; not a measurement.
{"formula": "Ca3LaMn2Ir2O12", "space_group": "P1", "property": "relaxed structure and formation energy", "method": {"name": "r²SCAN+U (U = 1.7 eV on Mn)", "program": "our DFT code", "known_error": "On oxides and halides with a U in our tests, it missed measured formation enthalpies by 0.03 eV per atom and volumes by 1% on average. Its competing phases and elements may have used any of our builds. Put on one zero, their energies agreed within 0.13 meV per atom in nine of ten, but about one magnetic run in fifty ended in another state."}, "notes": ["A learned potential took the relaxation's first steps, and DFT finished it. No distortion of lower symmetry was looked for, except any that an order of spins or orbitals brings, so the crystal may be unstable against one.", "The values with spin–orbit coupling rest on a further run, with no atom moved and the spins started along c. All the others leave it out. In our tests on six compounds, our DFT code and VASP differed by 0.01 eV per atom on average in the coupling's effect on the formation energy.", "The hull is built from a list of measured and predicted phases of these elements, in the same method. Most of those were relaxed by a learned potential and then loosely by DFT, which in a few left the potential's cell as it was.", "The energies of the metals with a U, and of O₂, F₂ and Cl₂, each have a shift that is fitted to measured formation enthalpies.", "The states at the Fermi level are averaged over about 0.1 eV.", "A label such as Ca1 counts that element's sites, in the structure's order.", "Our list of phases has no other structure of this formula, so none was compared.", "The magnetic orders were compared without spin–orbit coupling, which is strong on Ir, and can change which is lowest.", "r²SCAN+U can choose the wrong magnetic order, or give one to a crystal that really has none."], "caution": "Some of these results are doubtful; see the notes after them.", "structure": {"cell": {"a": 5.449, "b": 5.614, "c": 7.624, "alpha": 90.3, "beta": 90.19, "gamma": 88.32}, "sites": [["Ca", "1a", 0, 0, 0], ["Ca", "1a", 0.0228, 0.1137, 0.4999], ["Ca", "1a", 0.4965, 0.6169, 0.5014], ["La", "1a", 0.5208, 0.513, 0.002], ["Mn", "1a", 0.0116, 0.5578, 0.7442], ["Mn", "1a", 0.5116, 0.0581, 0.2562], ["Ir", "1a", 0.0123, 0.5569, 0.2554], ["Ir", "1a", 0.5111, 0.059, 0.747], ["O", "1a", 0.0891, 0.5852, -0.0028], ["O", "1a", 0.2015, 0.8424, 0.3016], ["O", "1a", 0.2218, 0.867, 0.7043], ["O", "1a", 0.3184, 0.3543, 0.3005], ["O", "1a", 0.3131, 0.3628, 0.7043], ["O", "1a", 0.418, 0.0771, 1.0033], ["O", "1a", 0.6079, 0.0274, 0.4997], ["O", "1a", 0.7161, 0.7622, 0.792], ["O", "1a", 0.7136, 0.7671, 0.2082], ["O", "1a", 0.798, 0.2525, 0.8009], ["O", "1a", 0.8243, 0.2712, 0.2002], ["O", "1a", 0.9148, 0.5263, 0.5032]], "relaxed_in": "r²SCAN+U (U = 1.7 eV on Mn)", "before_relaxation": {"source": "a calculated one from the Alexandria database", "space_group": "P1", "cell": {"a": 5.505, "b": 5.71, "c": 7.864, "alpha": 90.1, "beta": 90.12, "gamma": 90.02}, "sites": [["Ca", "1a", 0, 0, 0], ["Ca", "1a", 0.0326, 0.1151, 0.5023], ["Ca", "1a", 0.5019, 0.6184, 0.4997], ["La", "1a", 0.5279, 0.5042, 0.0016], ["Mn", "1a", 0.0172, 0.5588, 0.7438], ["Mn", "1a", 0.5158, 0.0567, 0.2569], ["Ir", "1a", 0.0164, 0.5587, 0.2554], ["Ir", "1a", 0.5168, 0.0579, 0.7473], ["O", "1a", 0.1049, 0.5936, 0.0083], ["O", "1a", 0.2032, 0.8468, 0.3079], ["O", "1a", 0.2258, 0.865, 0.6989], ["O", "1a", 0.3144, 0.3691, 0.2971], ["O", "1a", 0.3337, 0.3519, 0.6986], ["O", "1a", 0.4153, 0.084, 0.9925], ["O", "1a", 0.6219, 0.0226, 0.5096], ["O", "1a", 0.709, 0.7717, 0.8023], ["O", "1a", 0.724, 0.7548, 0.2054], ["O", "1a", 0.8064, 0.2535, 0.8043], ["O", "1a", 0.8263, 0.2721, 0.1938], ["O", "1a", 0.913, 0.5167, 0.4927]]}}, "values": {"formation_energy_eV_per_atom": -2.35, "energy_above_hull_meV_per_atom": 45, "band_gap_eV": 0.0, "states_at_fermi_level_per_eV_per_atom": 0.26, "unenhanced_sommerfeld_coefficient_mJ_per_K2_per_mol_of_atoms": 0.62, "density_g_per_cm3": 6.74, "volume_Å3_per_atom": 11.65, "magnetic_order": "ferrimagnetic", "kind_of_order_is_decided_in_this_method": false, "net_moment_μB_per_formula_unit": 5.0, "formation_energy_with_spin_orbit_eV_per_atom": -2.364, "band_gap_with_spin_orbit_eV": 0.0, "states_at_fermi_level_with_spin_orbit_per_eV_per_atom": 0.32, "dimensions_of_bonding": 3, "is_polar": true, "nearest_neighbours_Å": {"Mn–O": 1.92, "Ir–O": 1.96, "Ca–O": 2.32, "La–O": 2.38}, "neighbours": {"Ca1, Ca2 and Ca3": "8 O at 2.32 to 2.70 Å [1 more O at 3.19 to 3.23 Å]", "La": "8 O at 2.38 to 2.70 Å [2 more O at 3.13 to 3.20 Å]", "Mn1 and Mn2": "6 O at 1.92 to 2.16 Å [MnO₆ octahedron, uneven bonds, angles 87 to 95°]", "Ir1 and Ir2": "6 O at 1.96 to 2.02 Å [IrO₆ octahedron, angles 87 to 93°]", "O1 and O6": "1 Mn at 1.98 to 2.00 Å, 1 Ir at 2.02 Å (Mn–O–Ir 150 to 154°), 1 Ca at 2.33 to 2.36 Å and 1 La at 2.38 to 2.53 Å", "O2 and O3": "1 Ir at 1.96 Å, 1 Mn at 2.13 to 2.14 Å and 3 Ca at 2.33 to 2.69 Å", "O4": "1 Mn at 1.97 Å, 1 Ir at 2.02 Å (Mn–O–Ir 149°), 2 Ca at 2.35 and 2.63 Å and 1 La at 2.70 Å", "O5, O10 and O11": "1 Mn at 1.97 to 2.16 Å, 1 Ir at 1.97 to 2.02 Å, 2 Ca (1 at 2.33 to 2.35 and 1 at 2.64 to 2.70 Å) and 1 La at 2.58 to 2.68 Å", "O7 and O12": "1 Mn at 1.92 to 1.94 Å, 1 Ir at 1.96 to 1.97 Å (Mn–O–Ir 146 to 147°) and 2 Ca at 2.32 to 2.40 Å", "O8 and O9": "1 Mn at 1.98 Å, 1 Ir at 2.01 Å (Mn–O–Ir 150 to 151°), 1 La at 2.38 to 2.40 Å and 2 Ca at 2.60 to 2.68 Å"}, "shortest_distances_of_other_pairs_Å": {"Ca–Mn": 3.1, "Ca–Ir": 3.1, "La–Ir": 3.2, "La–Mn": 3.22, "Mn–Ir": 3.73, "Ca–Ca": 3.74, "Ca–La": 3.83}, "lowest_mixture_of_other_formulas": [{"formula": "CaIrO3", "space_group": "Cmcm", "share_of_atoms": 0.5, "formation_energy_eV_per_atom": -1.989, "structure_is_from": "the Materials Project"}, {"formula": "CaLaMn2O6", "space_group": "Pmn2_1", "share_of_atoms": 0.5, "formation_energy_eV_per_atom": -2.8, "structure_is_from": "the Materials Project"}], "energy_above_that_mixture_meV_per_atom": 45}, "notes_on_the_results": {"notes": ["Through its 8 O, Ca1 shares faces with 1 Mn and 1 Ir, edges with 2 Ca, 2 La, 2 Mn and 2 Ir, and corners with 4 Ca, 2 La, 1 Mn and 1 Ir. Through its 8 O, Ca2 shares faces with 1 Mn and 1 Ir, edges with 4 Ca, 2 Mn and 2 Ir, and corners with 2 Ca, 4 La, 1 Mn and 1 Ir. Through its 8 O, Ca3 shares faces with 1 Mn and 1 Ir, edges with 2 Ca, 2 La, 2 Mn and 2 Ir, and corners with 6 Ca, 1 Mn and 1 Ir. Through its 8 O, La shares faces with 1 Mn and 1 Ir, edges with 4 Ca, 2 Mn and 2 Ir, and corners with 6 Ca, 1 Mn and 1 Ir. Through its 6 O, Mn1 shares faces with 2 Ca, edges with 2 Ca and 2 La, and corners with 2 Ca and 6 Ir. Through its 6 O, Mn2 shares faces with 1 Ca and 1 La, edges with 4 Ca, and corners with 1 Ca, 1 La and 6 Ir. Through its 6 O, Ir1 shares faces with 2 Ca, edges with 2 Ca and 2 La, and corners with 2 Ca and 6 Mn. Through its 6 O, Ir2 shares faces with 1 Ca and 1 La, edges with 4 Ca, and corners with 1 Ca, 1 La and 6 Mn.", "The formation energy is relative to fcc Ca, double hcp La, Mn's fitted energy, fcc Ir and O₂'s fitted energy.", "Occupations of the d shells' natural orbitals, out of 1 for each spin, with U = 1.7 eV on Mn: Mn1, majority 0.99 × 3, 0.91, 0.56 and minority 0.21, 0.15, 0.10, 0.08, 0.07; Mn2, majority 0.99 × 3, 0.91, 0.59 and minority 0.21, 0.15, 0.09, 0.07 × 2.", "The electrons with a U may settle in several states, and this is the lowest that a search found in this cell.", "The crystal comes out as a metal with its U, which suits insulators: a U favours moments, and an order of charges or orbitals that would open a gap can be missed."]}, "run_times": {"relaxation_and_ground_state": ["The learned potential PET-OMat, first guess at the structure, which DFT may not use (20 atoms): 8 s on 4 vCPUs (AMD EPYC).", "Our DFT code, r²SCAN+U single point, 35 runs (spin-polarised): from 15 s (20 atoms, 36 k-points) to 3.8 min (40 atoms, 216 k-points) on 16 vCPUs (AMD EPYC), summing to 41 min.", "Our DFT code, r²SCAN+U single point, 2 runs (20 atoms, 24 k-points, spin-polarised, light settings): 24 to 28 s each on 4 vCPUs (AMD EPYC).", "Our DFT code, r²SCAN+U search for the lowest filling of the orbitals, 2 runs (20 atoms, 12 k-points, spin-polarised, light settings): 28 s to 2.7 min each on 4 vCPUs (AMD EPYC).", "Our DFT code, r²SCAN+U single point, 9 runs (spin-polarised): from 31 s (20 atoms, 36 k-points) to 18 min (40 atoms, 60 k-points, light settings) on 16 vCPUs (AMD EPYC), summing to 44 min.", "Our DFT code, r²SCAN+U relaxation, 5 runs (spin-polarised): from 2.4 min (20 atoms, 168 k-points, 11 steps) to 7.1 min (40 atoms, 90 k-points, 9 steps) on 16 vCPUs (AMD EPYC), summing to 22 min.", "Our DFT code, r²SCAN+U single point with band energies, 3 runs (20 atoms, 432 k-points, spin-polarised): from 1.7 min (bands at 30 k-points) to 3.9 min (bands at 454 k-points) on 16 vCPUs, summing to 8.2 min.", "Our DFT code, r²SCAN+U single point with density of states (20 atoms, 80 k-points, 640-point k-mesh for the density of states, spin-polarised): 1.9 min on 16 vCPUs (AMD EPYC).", "Our DFT code, r²SCAN+U+SOC single point with density of states (20 atoms, 80 k-points, 640-point k-mesh for the density of states): 8.4 min on 16 vCPUs (AMD EPYC).", "Together these used 34 vCPU-hours."]}}